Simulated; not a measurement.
{"formula": "C14H8CuF4N4O4", "space_group": "P-1", "property": "orbital make-up of the electronic states", "method": {"name": "r²SCAN+rVV10, with Löwdin's projections of the states", "program": "our DFT code", "known_error": "In our tests on 61 crystals, our DFT code and VASP agreed within 0.05 eV on a centre and 1 point on a share nine times in ten, but another choice of orbitals often changes a share by 10 to 60% of itself, and typically moves a centre by 0.1 eV, or by 0.3 for an early metal's d and 0.7 for a metal's p."}, "notes": ["Our DFT code projects the states on free atoms' orbitals, made orthogonal by Löwdin's method, and our own script averages over energy, so counts and shares are approximate.", "A shell's centre is the mean energy of the middle 80% of its filled states, over all its element's atoms, and its marks are the means around their 10% and 90% points. Its count includes its share of the bonds, so a formally empty shell has one too.", "Energies are from the valence-band top, and states are counted down to −12 eV. A shell may have gaps between its marks, so its centre is a mean and needn't be a level. Weight in a distant band can pull a mark far out, and the centre too.", "The shares of the highest filled and the lowest empty state are means over any states that are degenerate with them. Those within 0.3 eV can differ, since a flatter band nearby can outweigh that state.", "The rest of the states lies in shells that aren't named, such as most elements' outer s, or in no orbital, as between the atoms. Most metals' empty p shells aren't projected on, so their neighbours' counts and shares take in part of that weight.", "The remaining notes are on the crystal's structure and ground state.", "r²SCAN binds monovalent Cu in oxides too weakly against divalent Cu and the metal, by about 0.1 eV for each Cu atom in our test against measurement. So it makes Cu₂O unstable against CuO and Cu, though the real one is stable.", "Without a U, the gap in r²SCAN+rVV10 of a compound with moments on an open d shell can be several times too narrow.", "r²SCAN+rVV10 can choose the wrong magnetic order, or give one to a crystal that really has none."], "caution": "Some of these results are doubtful; see the notes after them.", "structure": {"cell": {"a": 7.016, "b": 7.125, "c": 7.538, "alpha": 85.08, "beta": 77.52, "gamma": 78.66}, "sites": [["Cu", "1a", 0, 0, 0], ["C", "2i", -0.0031, 0.2036, 0.6477], ["C", "2i", 0.1757, 0.2901, 0.0348], ["C", "2i", 0.2766, 0.8285, 0.434], ["C", "2i", 0.2784, 0.9043, 0.2614], ["C", "2i", 0.3399, 0.4022, 0.0157], ["C", "2i", 0.4256, 0.4798, 0.8494], ["C", "2i", 0.4175, 0.4248, 0.1655], ["O", "2i", 0.0201, 0.3347, 0.1482], ["O", "2i", 0.216, 0.1488, 0.9318], ["N", "2i", 0.1021, 0.7611, 0.4883], ["N", "2i", 0.106, 0.8839, 0.2115], ["H", "2i", 0.0511, 0.7051, 0.6159], ["H", "2i", 0.1396, 0.2404, 0.6425], ["H", "2i", 0.3837, 0.8134, 0.5195], ["H", "2i", 0.3923, 0.9667, 0.1703], ["F", "2i", 0.3584, 0.4636, 0.6997], ["F", "2i", 0.3422, 0.3502, 0.3295]], "relaxed_in": "r²SCAN+rVV10", "starting_structure": "a measured one from the Crystallography Open Database"}, "values": {"filled_shells": {"Cu 3d": {"electrons_per_atom": 9.3, "centre_eV": -2.19, "lower_mark_eV": -4.4, "upper_mark_eV": -0.9}, "C 2p": {"electrons_per_atom": 2.4, "centre_eV": -5.72, "lower_mark_eV": -10.0, "upper_mark_eV": -0.9}, "O 2p": {"electrons_per_atom": 4.7, "centre_eV": -3.85, "lower_mark_eV": -7.6, "upper_mark_eV": -1.2}, "N 2p": {"electrons_per_atom": 3.7, "centre_eV": -5.74, "lower_mark_eV": -10.6, "upper_mark_eV": -2.1}, "H 1s": {"electrons_per_atom": 0.6, "centre_eV": -7.39, "lower_mark_eV": -10.7, "upper_mark_eV": -5.2}, "F 2p": {"electrons_per_atom": 5.2, "centre_eV": -6.63, "lower_mark_eV": -9.8, "upper_mark_eV": -3.9}}, "shares_within_0.3_eV_of_the_valence_band_top_percent": {"Cu 3d": 33, "O 2p": 32, "N 2p": 17, "C 2p": 7, "H 1s": 1, "the rest": 10}, "shares_within_0.3_eV_of_the_conduction_band_bottom_percent": {"Cu 3d": 58, "O 2p": 18, "N 2p": 11, "C 2p": 4, "the rest": 9}, "shares_of_the_highest_filled_state_percent": {"O 2p": 33, "Cu 3d": 32, "N 2p": 17, "C 2p": 7, "F 2p": 1, "the rest": 9}, "shares_of_the_lowest_empty_state_percent": {"Cu 3d": 58, "O 2p": 17, "N 2p": 11, "C 2p": 5, "H 1s": 1, "the rest": 9}, "other_spins_edge_below_the_valence_band_top_eV": 0.34, "other_spins_edge_above_the_conduction_band_bottom_eV": 1.23, "top_and_bottom_have_opposite_spins": true}, "ground_state": {"method": "r²SCAN+rVV10", "program": "our DFT code", "energy_above_hull_meV_per_atom": 275, "magnetic_order": "ferromagnetic", "kind_of_order_is_decided_in_this_method": false}, "notes_on_the_results": {"notes": ["What a shell has below the lowest energy that is counted, as in the 2s bands of N, O and F, is left out, so its count can be short. That limit may run through a band here, so the marks and centres of C 2p, N 2p and H 1s may depend on it.", "The remaining notes are on the crystal's structure and ground state.", "Its volume ends 7% smaller than in the measured structure from which it began. The calculation leaves out thermal and zero-point expansion.", "The magnetic order is undecided, since the lowest states are too close to rank with confidence. The spins lie 7.0 Å or more apart and hardly couple, so they would be paramagnetic at all but the lowest temperatures."]}, "run_times": {"this_property": ["Our DFT code, r²SCAN+rVV10 single point with density of states (35 atoms, 4×4×4 k-mesh, 576-point k-mesh for the density of states, spin-polarised): 2.7 min on 16 vCPUs (AMD EPYC)."]}}